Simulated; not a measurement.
{"formula": "LaCuOSe", "space_group": "P4/nmm", "property": "point defect", "of": {"defect": "F on Se's site"}, "method": {"name": "r²SCAN supercell at one k-point, searched from several starting structures in PBEsol, corrected for its size, and set against HSE06's band edges", "program": "VASP 6.6.1, with our DFT code for the band edges and the permittivity, and pydefect 0.10.1 for the correction", "known_error": "Twenty donors' levels were 0.15 eV from measured ones on average, but the seven deeper than 0.1 eV were 0.4 off and the worst 1.4; formation energies were 0.5 eV off for Schottky and Frenkel pairs, nearly all in halides, and a like calculation of neutral oxygen vacancies was 0.8 eV off."}, "notes": ["Charges from +1 to −1 were calculated, in a supercell of 64 atoms whose images lie 11.5 Å apart. There, at one mean-value k-point, away from Γ, VASP relaxed nine defect structures with PBEsol, and then, with r²SCAN, the best at each charge that the defect held. A relaxation stops, often at its first step in the second functional, once it is predicted to gain under 4 meV more in the first or 8 meV in the second, and that gain is counted. One that runs out of steps may have up to 50 meV left. The size correction (after Kumagai and Oba) uses a static permittivity of 17 to 21 by axis.", "F₂ and O₂ are taken as no richer than at 1000 K and 1 bar, and all else is at 0 K.", "The remaining notes are on the crystal's structure and ground state.", "r²SCAN puts Cu's and Ag's filled d levels too high, so such a compound's gap is typically 0.6 to 1.1 eV too narrow, and can close."], "caution": "Some of these results are doubtful; see the notes after them.", "structure": {"origin_choice": 2, "cell": {"a": 4.057, "c": 8.815}, "sites": [["La", "2c", 0.25, 0.25, 0.3596], ["Cu", "2a", 0.75, 0.25, 0], ["O", "2b", 0.75, 0.25, 0.5], ["Se", "2c", 0.25, 0.25, 0.8331]], "relaxed_in": "r²SCAN", "starting_structure": "a measured one from the Crystallography Open Database"}, "values": {"host_band_gap_eV": 2.71, "stable_charges": [1, -1], "transition_levels": [{"charges": "+1/-1", "above_valence_band_eV": 1.06, "below_conduction_band_eV": 1.65}], "formation_energy_with_fermi_level_at_valence_band_top_eV": {"+1": 1.38, "0": 2.9, "-1": 3.51}, "formation_energy_with_fermi_level_in_mid_gap_eV": 2.15, "growth_for_these_energies": {"favours_the_defect": "most", "chemical_potentials_from_elements_at_0_K_eV": {"F": -4.39, "Se": -0.81}, "in_equilibrium_with": ["elemental Cu", "solid LaOF from the Materials Project"]}, "capture_of_a_carrier": {"charge_before": 0, "captures": "hole", "zero_phonon_line_eV": 1.52, "relaxation_energy_eV": 0.73, "mean_phonon_energy_meV": 14, "huang_rhys_factor": 53.7, "classical_barrier_to_nonradiative_capture_eV": 0.21, "emission_peak_if_radiative_eV": 0.79, "emission_width_at_300_K_eV": 0.46}}, "ground_state": {"method": "r²SCAN", "program": "our DFT code", "energy_above_hull_meV_per_atom": 0, "magnetic_order": "none"}, "notes_on_the_results": {"notes": ["Aligned by the mean electrostatic potential, HSE06's valence-band top lies 0.59 eV below r²SCAN's, and its conduction-band bottom 0.26 eV above r²SCAN's, whose gap is 1.86 eV with the supercell's settings. Unless it is said below, a deep level stays put while those edges move, so its depth changes by that edge's shift.", "The level (+1/−1) takes more than one electron at once (negative U), and there the charge 0 lies 0.46 eV higher.", "At a charge of +1, it has 2 La at 2.56 Å, 1 O at 2.78 Å and 1 Cu at 2.84 Å, where Se had 4 Cu at 2.51 Å and 4 La at 3.33 Å (of which 2 La are now 3.66 Å away and 3 Cu are now 3.48 to 3.98 Å away), and lies 0.9 Å off the site. At a charge of −1, it has 4 O at 2.65 to 2.73 Å, 5 La at 2.73 to 2.89 Å and 1 Cu at 3.23 Å, where Se had 4 Cu at 2.51 Å and 4 La at 3.33 Å (of which 3 Cu are now 3.24 to 3.51 Å away), and lies 1.3 Å off the site, and 2 Cu atoms have moved 0.8 Å off their sites.", "At a charge of 0 the defect can capture a hole from the valence-band top, which frees 1.52 eV. The atoms then move, by 9.4 amu^½ Å in mass-weighted distance, and give 0.73 eV to phonons, so the emission peaks at 0.79 eV. Of that relaxation, 0.10 eV is the correction for the cell's size, mostly for the ions' polarisation beyond it. The motion and its forces are only those within the cell. By the forces that set off that motion, the phonons' mean energy is 14 meV, and so the Huang–Rhys factor is 54. That makes the band 0.23 eV wide at half its height in the cold, and 0.46 eV at 300 K. The two states' parabolas cross 0.21 eV up, which is the classical barrier to capture without light. Any error in HSE06's gap passes into these energies. This capture is at the level (+1/0), 1.52 eV above the valence-band top and 1.20 eV below the conduction-band bottom. That isn't among the levels above, since the state at a charge of 0 misses being stable by 0.46 eV where it comes nearest. In that state, with one unpaired electron and 52% of the atoms' spin on three Cu and two Se, it has 1 Cu at 2.45 Å, 2 La at 2.47 Å and 1 O at 2.73 Å, where Se had 4 Cu at 2.51 Å and 4 La at 3.33 Å (of which 2 La are now 3.86 Å away and 3 Cu are now 3.14 to 3.46 Å away), and lies 1.2 Å off the site. Stiff modes rule the phonons' mean energy, so the Huang–Rhys factor is a lower bound. In our tests in GaN, this method's emission peaks were 0.15 to 0.9 eV too low.", "Much of the conduction-band bottom lies on La, whose 4f levels r²SCAN misplaces, so the defect's levels are less sure than usual.", "Only the nearest neighbours are listed, so longer bonds may be left out. HSE06 often makes so wide a gap too narrow, by a few tenths of an eV or, in the widest, by over 2 eV, so levels may lie further from one edge or both than is given, and one just inside the true gap may be missed. The edges' error also passes into the formation energies of charged states, and of those with a shallow or localised carrier."]}, "run_times": {"this_property": ["Our DFT code, r²SCAN single point (8 atoms, 64 k-points): 8 s on 4 vCPUs (AMD EPYC).", "Our DFT code, HSE06 single point with band energies (8 atoms, 64 k-points, bands at 2 k-points): 39 s on 16 vCPUs (AMD EPYC).", "Our DFT code, r²SCAN single point with band energies (8 atoms, 128 k-points, bands at 4 k-points): 8 s on 4 vCPUs (AMD EPYC).", "Our DFT code, r²SCAN DFPT Γ-point phonons, permittivity and Born charges with their ground state (8 atoms, 100 k-points, further k-points of its own for the field's response): 32 s on 16 vCPUs (AMD EPYC).", "pydefect, finite-size charge corrections, 10 runs: 2 to 4 s each on 4 vCPUs (AMD EPYC), summing to 22 s.", "Its runs, timed or not, include those on the perfect crystal, and any on an element, but not those behind its hull of competing phases."]}}